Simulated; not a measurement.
{"formula": "CaNiPd2Ga4", "space_group": "R-3m", "property": "plasma frequency and Fermi velocity", "method": {"name": "r²SCAN", "program": "The DFT code and BoltzTraP2 26.3.1", "known_error": "In our tests on 28 metals, its plasma frequencies missed the measured ones by 13% in the median and were mostly too high, most of all in the magnets Fe and FeSn, at 1.7 and 2.6 times the measured."}, "notes": ["BoltzTraP2 interpolated the bands from 198 irreducible k-points. The sums over the Fermi surface are at 300 K, without spin–orbit coupling. The plasma frequency is Drude's, unscreened. All electrons are taken to have one mean free path λ, which isn't calculated. Correlations that make electrons heavier are left out."], "values": {"plasma_frequency_eV": 5.49, "rms_fermi_velocity_1e5_m_per_s": 7.69, "resistivity_times_mean_free_path_1e-16_ohm_m2": 13.3, "lowest_plasma_frequency_eV": 3.04, "highest_plasma_frequency_eV": 6.37, "resistivity_times_mean_free_path_along_best_axis_1e-16_ohm_m2": 10.1, "resistivity_times_mean_free_path_along_worst_axis_1e-16_ohm_m2": 34.9}, "structure": {"cell": {"a": 4.189, "c": 26.84}, "sites": [["Ca", "3a", 0, 0, 0], ["Ni", "3b", 0, 0, 0.5], ["Pd", "6c", 0, 0, 0.2348], ["Ga", "6c", 0, 0, 0.1366], ["Ga", "6c", 0, 0, 0.4055]], "relaxed_in": "r²SCAN", "starting_structure": "a calculated one from the Alexandria database"}, "ground_state": {"method": "r²SCAN", "program": "dft", "energy_above_hull_meV_per_atom": 99, "magnetic_order": "none"}, "notes_on_the_results": {"notes": ["The plasma frequency is 6.37 eV in the ab plane and 3.04 along c, with a root mean square of 5.49. On their own k-mesh, these sums have 0.33 states per eV and atom at the Fermi level.", "The resistivity times λ is 10.1 × 10⁻¹⁶ Ω m² in the ab plane and 34.9 along c, with a harmonic mean of 13.3."]}, "run_times": {"this_property": ["r²SCAN single point with band energies (8 atoms, 392 k-points, bands at 72 k-points): 19 s on 4 vCPUs (Intel Xeon).", "r²SCAN single point with band energies, 2 runs (8 atoms, 392 k-points): 9 s (bands at 198 k-points) and 17 s (bands at 320 k-points) on 16 vCPUs (AMD EPYC).", "BoltzTraP2, band interpolation and Boltzmann transport, 2 runs (8 atoms, 6 bands): 9 s (198 irreducible k-points) and 10 s (72 irreducible k-points) on 4 vCPUs (Intel Xeon).", "Together these used 9.5 vCPU-minutes."]}}